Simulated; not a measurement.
{"formula": "Sr5IrSnN2", "space_group": "P4/mmm", "property": "relaxed structure and formation energy", "method": {"name": "r²SCAN+rVV10", "program": "dft"}, "notes": ["A learned potential took the relaxation's first steps, and DFT finished it. No distortion of lower symmetry was looked for, except any that an order of spins or orbitals brings, so the crystal may be unstable against one.", "The values with spin–orbit coupling rest on a further run, with no atom moved and the spins started along c. All the others leave it out.", "The hull is built from a list of measured and predicted phases of these elements, in the same method. Most of those were relaxed by a learned potential and then loosely by DFT, which in a few left the potential's cell as it was.", "In our tests the cohesive energies of 22 transition metals missed by 0.4 eV per atom on average, and a compound carries its elements' errors in proportion.", "The states at the Fermi level are averaged over about 0.1 eV.", "A label such as Sr1 counts that element's sites, in the structure's order.", "The formation energy is relative to fcc Sr (ferromagnetic in r²SCAN+rVV10, unlike the real metal; the moments lower that metal by about 8 meV per Sr atom), fcc Ir, grey Sn and N₂ molecules.", "Our list of phases has no other structure of this formula, so none was compared.", "The magnetic orders were compared without spin–orbit coupling, which is strong on Ir, and can change which is lowest.", "r²SCAN+rVV10 can give a metal moments that are too large, or that the real one lacks, and can choose the wrong order."], "values": {"formation_energy_eV_per_atom": -0.749, "energy_above_hull_meV_per_atom": 15, "cohesive_energy_eV_per_atom": 4.12, "band_gap_eV": 0.0, "states_at_fermi_level_per_eV_per_atom": 0.15, "unenhanced_sommerfeld_coefficient_mJ_per_K2_per_mol_of_atoms": 0.36, "density_g_per_cm3": 5.2, "volume_Å3_per_atom": 27.59, "magnetic_order": "antiferromagnetic", "kind_of_order_is_decided_in_this_method": true, "net_moment_μB_per_formula_unit": 0.0, "formation_energy_with_spin_orbit_eV_per_atom": -0.744, "band_gap_with_spin_orbit_eV": 0.0, "states_at_fermi_level_with_spin_orbit_per_eV_per_atom": 0.17, "dimensions_of_bonding": 3, "is_polar": false, "nearest_neighbours_Å": {"Ir–N": 1.93, "Sr–N": 2.53, "Sr–Sn": 3.66}, "neighbours": {"Sr1": "2 N at 2.53 Å (180° apart), 8 Sr at 3.66 Å and 4 Sn at 3.73 Å", "Sr2": "2 N at 2.64 Å (180° apart), 2 Ir at 3.27 Å, 6 Sr (2 at 3.66 and 4 at 3.73 Å) and 2 Sn at 3.66 Å", "Ir": "2 N at 1.93 Å (180° apart) and 8 Sr at 3.27 Å", "Sn": "12 Sr (8 at 3.66 and 4 at 3.73 Å) [cuboctahedron]", "N": "1 Ir at 1.93 Å and 5 Sr (1 at 2.53 and 4 at 2.64 Å) [NIrSr₅ octahedron]"}, "lowest_mixture_of_other_formulas": [{"formula": "Sr9Sn3N2", "space_group": "P-3m1", "share_of_atoms": 0.518, "formation_energy_eV_per_atom": -0.829, "structure_is_from": "Alexandria"}, {"formula": "SrIrN", "space_group": "P4_2/mmc", "share_of_atoms": 0.259, "formation_energy_eV_per_atom": -0.728, "structure_is_from": "OQMD"}, {"formula": "Sr2N", "space_group": "R-3m", "share_of_atoms": 0.185, "formation_energy_eV_per_atom": -0.724, "structure_is_from": "the Materials Project"}, {"formula": "SrIr2", "space_group": "Fd-3m", "share_of_atoms": 0.037, "formation_energy_eV_per_atom": -0.304, "structure_is_from": "the Materials Project"}], "energy_above_that_mixture_meV_per_atom": 15}, "structure": {"cell": {"a": 5.279, "c": 8.908}, "sites": [["Sr", "1a", 0, 0, 0], ["Sr", "4i", 0, 0.5, 0.2838], ["Ir", "1b", 0, 0, 0.5], ["Sn", "1c", 0.5, 0.5, 0], ["N", "2g", 0, 0, 0.2838]], "relaxed_in": "r²SCAN+rVV10", "before_relaxation": {"source": "a calculated one from the Alexandria database", "space_group": "P4/mmm", "cell": {"a": 5.331, "c": 8.995}, "sites": [["Sr", "1a", 0, 0, 0], ["Sr", "4i", 0, 0.5, 0.2845], ["Ir", "1b", 0, 0, 0.5], ["Sn", "1c", 0.5, 0.5, 0], ["N", "2g", 0, 0, 0.284]]}}, "notes_on_the_results": {"notes": ["It has no gap, as the valence and conduction bands overlap, by at least 0.52 eV.", "With spin–orbit coupling it has no gap, as the valence and conduction bands overlap by at least 0.48 eV. Without it there is none, as they overlap by at least 0.52 eV. The two overlaps come from different k-points, so a change in them needn't all be the coupling's."], "on_the_method": {"known_error": "On compounds with a large volume per atom in our tests, it missed measured formation enthalpies by 0.06 eV per atom and volumes by 1.7% on average. Its competing phases and elements may have used any of our builds. Put on one zero, their energies agreed within 0.13 meV per atom in nine of ten, but about one magnetic run in fifty ended in another state."}}, "run_times": {"relaxation_and_ground_state": ["The learned potential PET-MAD, first guess at the structure, which DFT may not use (9 atoms): 11 s on 4 vCPUs (AMD EPYC).", "r²SCAN+rVV10 single point, 3 runs (9 atoms): from 12 s (192 k-points, light settings) to 18 s (192 k-points, spin-polarised, light settings) on 4 vCPUs (AMD EPYC), summing to 48 s.", "r²SCAN+rVV10 single point, 8 runs (spin-polarised): from 6 s (18 atoms, 96 k-points, light settings) to 31 s (18 atoms, 128 k-points, light settings) on 16 vCPUs (AMD EPYC), summing to 2.0 min.", "r²SCAN+rVV10 relaxation, 2 runs (spin-polarised): 15 s (9 atoms, 150 k-points, 5 steps) and 34 s (18 atoms, 196 k-points, 3 steps) on 16 vCPUs (AMD EPYC).", "r²SCAN+rVV10 single point with band energies, 3 runs (18 atoms, 196 k-points, spin-polarised): from 26 s (bands at 10 k-points) to 44 s (bands at 78 k-points) on 16 vCPUs (AMD EPYC), summing to 1.7 min.", "r²SCAN+rVV10 single point with density of states (18 atoms, 36 k-points, 288-point k-mesh for the density of states, spin-polarised): 24 s on 16 vCPUs (AMD EPYC).", "r²SCAN+rVV10+SOC single point with density of states (18 atoms, 36 k-points, 288-point k-mesh for the density of states): 69 s on 16 vCPUs (AMD EPYC).", "r²SCAN+rVV10+SOC single point with band energies (18 atoms, 36 k-points, bands at 12 k-points): 49 s on 16 vCPUs (AMD EPYC).", "Together these used 1.9 vCPU-hours."]}}